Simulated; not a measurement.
{"formula": "NbON", "space_group": "P2_1/c", "property": "point defect", "of": {"defect": "Si on N's site"}, "method": {"name": "r²SCAN supercell at one k-point, searched from several starting structures in PBEsol, relaxed in VASP, given its energies by single points in our DFT code, corrected for its size, and set against HSE06's band edges", "program": "VASP 6.6.1 for the supercells' structures, with our DFT code for their energies, our DFT code for the band edges and the permittivity, and pydefect 0.10.1 for the correction", "known_error": "Twenty-four acceptors' levels were 0.26 eV from measured ones on average, and mostly too deep; formation energies were 0.5 eV off for Schottky and Frenkel pairs, nearly all in halides, and a like calculation of neutral oxygen vacancies was 0.8 eV off. All those tests but the oxygen vacancies' had VASP's energies for the supercells, and not our DFT code's. The cells weren't relaxed again in our DFT code, which would usually change the energies only slightly."}, "notes": ["Charges from +3 to −1 were calculated, in a supercell of 96 atoms whose images lie 10.4 Å apart. There, at one mean-value k-point, away from Γ, VASP relaxed 17 defect structures with PBEsol, and then, with r²SCAN, the best at each charge that the defect held. A relaxation stops, often at its first step in the second functional, once it is predicted to gain under 4 meV more in the first or 8 meV in the second, and that gain is counted. One that runs out of steps may have up to 50 meV left. The size correction (after Kumagai and Oba) uses a static permittivity of 22 to 40 by axis.", "No charge more positive than +3 was calculated, though it may reach one, so a level may be missing, and the formation energy too high. Only the nearest neighbours are listed, so longer bonds may be left out. In such a compound of Nb, HSE06's gap may be too wide as well as too narrow, and the levels' depths err with it. The edges' error also passes into the formation energies of charged states, and of those with a shallow or localised carrier.", "The remaining notes are on the crystal's structure and ground state.", "The gap in r²SCAN is typically 20 to 30% too narrow, by our tests."], "caution": "Some of these results are doubtful; see the notes after them.", "values": {"host_band_gap_eV": 2.76, "stable_charges": null, "transition_levels": [{"charges": "+3/+2", "above_valence_band_eV": null, "below_conduction_band_eV": null}, {"charges": "+2/+1", "above_valence_band_eV": null, "below_conduction_band_eV": null}], "formation_energy_with_fermi_level_at_valence_band_top_eV": {"+3": null, "+2": 1.29, "+1": null}, "formation_energy_with_fermi_level_in_mid_gap_eV": null, "growth_for_these_energies": {"chemical_potentials_from_elements_at_0_K_eV": {"Si": -2.47, "N": -0.8}, "in_equilibrium_with": ["solid Nb₅N₆ from the Materials Project", "solid Nb₁₂O₂₉ from the Materials Project", "solid SiO₂ from the Materials Project"]}, "unpaired_electrons": {"+3": null, "+2": 1}}, "structure": {"cell": {"a": 4.982, "b": 5.04, "c": 5.197, "beta": 99.72}, "sites": [["Nb", "4e", 0.2074, 0.0483, 0.2804], ["O", "4e", 0.4394, 0.1782, 0.6503], ["N", "4e", 0.0547, 0.7451, 0.5253]], "relaxed_in": "r²SCAN", "starting_structure": "a measured one from the Crystallography Open Database"}, "ground_state": {"method": "r²SCAN", "program": "our DFT code", "energy_above_hull_meV_per_atom": 0, "magnetic_order": "none"}, "notes_on_the_results": {"notes": ["Aligned by the mean electrostatic potential, HSE06's valence-band top lies 0.52 eV below r²SCAN's, and its conduction-band bottom 0.29 eV above r²SCAN's, whose gap is 1.95 eV with the supercell's settings. Unless it is said below, a deep level stays put while those edges move, so its depth changes by that edge's shift.", "The formation energies and levels are from single points in our DFT code with r²SCAN, at the same k-point, on the structures that VASP relaxed: the perfect cell's and the defect's at charges of +3, +2, +1 and −1. The elements' energies are our DFT code's too, as the chemical potentials are. The structures, the spins, the orbitals that decide which states count and the band masses are VASP's. So are r²SCAN's own gap and band edges above.", "The level (+2/+1) isn't given: a further electron may well be held like the one before it, but this method can't show how deeply. It isn't known whether the defect can turn negative. At a charge of +2 the electron has a wide orbital made of the band's own states, so that electron's energy is counted from the conduction-band bottom, and moves with it from r²SCAN to HSE06.", "At a charge of +2, with one unpaired electron, it has 2 O at 1.68 Å and 1 N at 1.78 Å, where N had 4 Nb at 2.04 to 2.20 Å (of which 4 Nb are now 2.59 to 4.01 Å away), and lies 1.9 Å off the site. At a charge of +3, it has 2 O at 1.67 Å and 1 N at 1.79 Å, where N had 4 Nb at 2.04 to 2.20 Å (of which 4 Nb are now 2.62 to 4.05 Å away), and lies 1.9 Å off the site.", "At a charge of +1 it or the atoms near it can rearrange, but the best such structure that was found misses being stable by 0.47 eV where it comes nearest: it has 3 O at 1.71 to 1.79 Å, where N had 4 Nb at 2.04 to 2.20 Å (of which 4 Nb are now 2.52 to 3.88 Å away), and lies 1.8 Å off the site.", "By these energies the crystal can't form from N₂ and O₂ at 1000 K and 1 bar (−1.03 eV for N and −1.10 eV for O), so the growth that needs the least of those gases is taken, whether or not it is the best.", "Not every starting structure settled in the search for a distortion that traps an electron at a charge of +1, so a lower state at a charge of 0 may have been missed.", "These further numbers aren't settled. By r²SCAN's own states, at +3, +2, +1 and −1, (+2/+1) lies 0.40 eV inside the conduction band. A carrier in a wide orbital is counted from its band edge there, and moves with it from r²SCAN to HSE06. The energy of so spread an electron depends on the cell. At its one k-point, the perfect crystal's lowest empty level lies 0.08 eV above the conduction-band bottom.", "Whether a charge more negative than +1 is stable isn't known, since that turns on an energy that this method can't give.", "These numbers aren't settled, and are only for information. With the Fermi level at the valence-band top, the formation energy came out at 3.98 eV or less at a charge of +1, 6.72 eV or less at 0 and 10.24 eV at −1. A bound isn't a run's energy, but that of the next charge with a weakly bound carrier added.", "With the Fermi level near enough to the valence-band top its energy is below zero, so it would form until it had pushed the Fermi level back.", "With two or more holes, this defect may have a lower structure than the search found, since the atoms around it can then bond or move in more ways than were tried. So the values that this is likeliest to change aren't given, and the others are for the structures that were found."]}, "run_times": {"this_property": ["Our DFT code, r²SCAN single point, 6 runs: from 10 s (12 atoms, 80 k-points) to 2.8 min (96 atoms, 1 k-point, spin-polarised, charged cell) on 4 vCPUs (Intel Xeon), summing to 8.0 min.", "Our DFT code, HSE06 single point with band energies (12 atoms, 80 k-points, bands at 5 k-points): 65 s on 16 vCPUs (AMD EPYC).", "Our DFT code, r²SCAN single point with band energies (12 atoms, 160 k-points, bands at 4 k-points): 11 s on 4 vCPUs (AMD EPYC).", "Our DFT code, r²SCAN DFPT Γ-point phonons, permittivity and Born charges with their ground state (12 atoms, 120 k-points, further k-points of its own for the field's response): 26 s on 16 vCPUs (AMD EPYC).", "pydefect, finite-size charge corrections, 18 runs: 2 to 3 s each on 4 vCPUs (AMD EPYC), summing to 44 s.", "Its runs, timed or not, include those on the perfect crystal, and any on an element, but not those behind its hull of competing phases."]}}